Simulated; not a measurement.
{"reaction": "SnCpCl3 → SnCl3 + Cp", "what": "Loss of Cp from trichloro(cyclopentadienyl)tin as a radical, in the gas", "ligands": {"Cp": "cyclopentadienyl"}, "about": "Each species is calculated as one uncharged molecule in vacuum, in its lowest form found, whatever its form in a real solid, liquid or vapour. Molecules are chosen to fill series, and some have never been made.", "series": ["Loss of Cp from MCpCl3 as a radical, in the gas", "Loss of X from SnCl3X as a radical, in the gas"], "method": {"program": "The DFT code, in Gaussian basis sets, with all electrons and scalar relativity (X2C).", "structures": "Shapes, conformers and spins were searched with the learned potential OrbMol-v2. The lowest few of each spin were then relaxed in PBE0-D3(BJ), which also gave the harmonic vibrations. That used x2c-TZVPPall on C and H, and the energies' basis on other atoms.", "energies": "Single points on those structures, each with a search for lower electronic states, in x2c-TZVPPall (quadruple zeta from K on) with added diffuse functions, and with no counterpoise correction. Open shells are unrestricted, and so is a singlet where that lowers it. Each species has the spin that is lowest in ωB97M-V, which is the main method. ωB97M(2) is a double hybrid.", "CCSD(T)": "On restricted Hartree–Fock orbitals, in x2c-TZVPPall, plus MP2's change on going to x2c-QZVPPall with added diffuse functions. Hf to Hg instead have cc-pwCVTZ-PP and cc-pwCVQZ-PP, with core potentials. The valence is correlated, with any shells just under it, and the rest is frozen. It isn't extrapolated to a complete basis.", "thermal_terms": "An ideal gas at 1 bar, of rigid rotors with PBE0-D3(BJ)'s unscaled harmonic vibrations. The entropy of modes under about 100 cm⁻¹ is damped by Grimme's formula. Only one conformer counts, so entropies and free energies of floppy molecules are rough. All the methods share these terms, and the spin–orbit shift.", "charges_and_bond_orders": "Intrinsic charges and spin populations come from the DFT code's own form of intrinsic atomic orbitals, and bond orders are Wiberg–Mayer indices in similar orbitals.", "spin_orbit_coupling": "Its shift is that of self-consistent two-component PBE0, in a triple-zeta basis with spin–orbit core potentials on heavy atoms. A light degenerate radical has its first-order lowering instead, and a free F, Cl or Br atom has its hydride's shift plus that lowering (an atom's from the DFT code's built-in PBE atom)."}, "check_against_measurements": "This reaction counts as unchecked, as the check had too few cases like it. On 36 measured main-group bond enthalpies (nearly all to H, halogens or alkyls, and none of them to Ga or In), ωB97M-V is off by a mean of 10 kJ/mol (3.1%), and passes the marks that were set beforehand.", "check_of_the_search": "Of 139 random reactions that were searched again, with 2.5 times the effort and other random starts, 0 of 263 species and 2 of 32 saddles came out over 4 kJ/mol lower. The largest fall in a barrier was 41 kJ/mol (13%). The reaction enthalpies moved by a mean of 0.1 kJ/mol (0.04%). That leaves out 1 whose repeat hadn't ended.", "products_less_reactants": {"enthalpy_at_298_K_kJ_per_mol": {"ωB97M-V": 216.3, "PBE0-D3(BJ)": 210.4, "r²SCAN-D4": 195.8, "ωB97M(2)": 230.1, "CCSD(T)": 229.6}, "agreement": "The 5 values agree on its sign. They span 34 kJ/mol, or 16% of ωB97M-V's.", "its_parts_kJ_per_mol": {"ωB97M-V electronic energy": 228.8, "spin–orbit shift": -0.1, "PBE0-D3(BJ) zero-point energy": -14.7, "heating to 298 K": 2.3}, "PBE0-D3(BJ)_entropy_at_298_K_J_per_mol_K": 190, "ωB97M-V_Gibbs_energy_at_1_bar_kJ_per_mol": {"298 K": 160, "500 K": 120, "700 K": 80}, "D3(BJ)_dispersion's_part_of_PBE0's_value_kJ_per_mol": 18.3}, "the_broken_bond_in_PBE0-D3(BJ)": {"ligand": "Cp", "binds": "by 1 of its 5 possible donor atoms", "distances_Å": {"Sn–C": [2.167, 2.864, 2.864, 3.587, 3.588]}, "sum_of_those_bonds'_orders": 0.89, "relaxed_force_constant_N_per_m": 178, "ligand's_intrinsic_charge_e": -0.21, "ligand's_Bader_charge_e": -0.26, "electronic_energy_to_part_the_unrelaxed_fragments_kJ_per_mol": 260, "their_relaxation_afterwards_kJ_per_mol": {"the rest": -1, "the ligand": -37}}, "ceilings_on_the_rate": {"method": "A rough ceiling, as no path was searched: the equilibrium constant, times the rate at which the two products would rejoin if every collision of hard spheres 5 Å across did so, and at most kT/h. A barrier to rejoining, a change of spin or the need to line up makes the real rate lower, perhaps by powers of ten. It's the forward rate alone, in the high-pressure limit, so a small molecule at a reactor's pressure can be far slower, and a surface far faster. The rates aren't checked against measurements, and an error of 10 kJ/mol changes one 8-fold at 300 °C. The methods share their entropies, whose error can be tenfold too, and isn't in the spread.", "200 °C": {"log10_of_the_rate_per_s": {"PBE0-D3(BJ)": -3.4, "r²SCAN-D4": -1.8, "ωB97M(2)": -5.6, "CCSD(T)": -5.6}, "spread_across_methods_in_powers_of_ten": 3.8, "in_ωB97M-V": {"set_by": "the products' parting", "ΔH_kJ_per_mol": 215, "log10_of_the_prefactor_of_exp(−ΔH/RT)_per_s": 19.7}}, "300 °C": {"log10_of_the_rate_per_s": {"PBE0-D3(BJ)": 0.6, "r²SCAN-D4": 2.0, "ωB97M(2)": -1.2, "CCSD(T)": -1.1}, "spread_across_methods_in_powers_of_ten": 3.1, "in_ωB97M-V": {"set_by": "the products' parting", "ΔH_kJ_per_mol": 215, "log10_of_the_prefactor_of_exp(−ΔH/RT)_per_s": 19.6}}, "400 °C": {"log10_of_the_rate_per_s": {"PBE0-D3(BJ)": 3.5, "r²SCAN-D4": 4.6, "ωB97M(2)": 1.9, "CCSD(T)": 2.0}, "spread_across_methods_in_powers_of_ten": 2.7, "in_ωB97M-V": {"set_by": "the products' parting", "ΔH_kJ_per_mol": 214, "log10_of_the_prefactor_of_exp(−ΔH/RT)_per_s": 19.6}}}, "species": [{"species": "SnCpCl3", "name": "trichloro(cyclopentadienyl)tin", "formula": "C5H5Cl3Sn", "spin": "singlet", "starts_relaxed": {"by the learned potential": 24, "by DFT, until clearly higher": 2}, "in_PBE0-D3(BJ)": {"bonds_to_the_centre": [{"ligand": "Cp", "count": 1, "binds": "by 1 of its 5 possible donor atoms", "distances_Å": {"Sn–C": [2.167, 2.864, 2.864, 3.587, 3.588]}, "sum_of_those_bonds'_orders": 0.89, "relaxed_force_constant_N_per_m": 178, "ligand's_intrinsic_charge_e": -0.21}, {"ligand": "Cl", "count": 2, "distances_Å": {"Sn–Cl": 2.317}, "bond_order": 0.82, "relaxed_force_constant_N_per_m": 224, "ligand's_intrinsic_charge_e": -0.36}, {"ligand": "Cl", "count": 1, "distances_Å": {"Sn–Cl": 2.301}, "bond_order": 0.85, "relaxed_force_constant_N_per_m": 237, "ligand's_intrinsic_charge_e": -0.34}], "angles_degrees": {"Cl–Sn–Cl": [106, 108], "Cl–Sn–Cp": [111, 113]}, "centre's_charge_e": {"intrinsic": 1.28, "Bader": 1.92}, "dipole_moment_D": 3.08, "highest_filled_level_eV": -7.18, "orbital_gap_eV": 4.66, "zero_point_energy_kJ_per_mol": 228.3, "entropy_at_298_K_J_per_mol_K": 444, "strongest_harmonic_infrared_bands_[cm⁻¹,km/mol]": [[378, 130], [389, 52], [778, 123], [941, 39], [955, 23]], "atoms_Å": "Sn 0.000 0.000 0.000; C 0.918 2.622 0.698; C -0.371 2.128 0.179; C -0.409 2.552 -1.232; C 0.769 3.159 -1.517; C 1.586 3.201 -0.329; H 1.251 2.504 1.719; H -1.268 2.198 0.793; H -1.237 2.374 -1.901; H 1.064 3.541 -2.483; H 2.580 3.621 -0.277; Cl -1.808 -1.075 -0.971; Cl 0.286 -0.969 2.085; Cl 1.861 -0.499 -1.258"}}, {"species": "SnCl3", "name": "tin trichloride", "formula": "Cl3Sn", "spin": "doublet", "⟨S²⟩_in_ωB97M-V": 0.755, "starts_relaxed": {"by the learned potential": 16, "by DFT, until clearly higher": 3}, "in_PBE0-D3(BJ)": {"bonds_to_the_centre": [{"ligand": "Cl", "count": 3, "distances_Å": {"Sn–Cl": 2.331}, "bond_order": 0.89, "relaxed_force_constant_N_per_m": 207, "ligand's_intrinsic_charge_e": -0.33}], "angles_degrees": {"Cl–Sn–Cl": [108]}, "centre's_charge_e": {"intrinsic": 1.0, "Bader": 1.58}, "centre's_intrinsic_spin_population": 0.59, "dipole_moment_D": 1.97, "highest_filled_level_eV": -7.72, "orbital_gap_eV": 2.65, "zero_point_energy_kJ_per_mol": 8.3, "entropy_at_298_K_J_per_mol_K": 348, "strongest_harmonic_infrared_bands_[cm⁻¹,km/mol]": [[118, 6], [345, 10], [366, 146]], "atoms_Å": "Sn 0.000 0.000 0.000; Cl -1.473 1.237 1.317; Cl 0.089 1.012 -2.099; Cl 2.119 0.175 0.958"}}, {"species": "Cp", "name": "cyclopentadienyl radical", "formula": "C5H5", "smiles": "[CH]1C=CC=C1", "spin": "doublet", "⟨S²⟩_in_ωB97M-V": 0.767}], "run_times": ["search over shapes, conformers and spins, with the learned potential OrbMol-v2, 3 runs (4 to 14 atoms): 20 to 67 s each on 4 vCPUs (AMD EPYC).", "PBE0-D3(BJ) relaxations and vibrations, in the DFT code (14 atoms): 330 s on 8 vCPUs (AMD EPYC).", "single points in four functionals, with PBE0's charges and bond orders, in the DFT code (14 atoms): 150 s on 8 vCPUs (AMD EPYC).", "PBE0-D3(BJ) relaxations and vibrations, in the DFT code, 2 runs (4 to 10 atoms): 28 to 277 s each on 4 vCPUs (AMD EPYC).", "single points in four functionals, with PBE0's charges and bond orders, in the DFT code, 2 runs (4 to 10 atoms): 46 to 54 s each on 4 vCPUs (AMD EPYC).", "PBE0 single points without and with spin–orbit coupling, in the DFT code (14 atoms): 23 s on 8 vCPUs (AMD EPYC).", "CCSD(T) in a triple-zeta basis, and MP2 in a quadruple-zeta one, in the DFT code (14 atoms): 373 s on 16 vCPUs (AMD EPYC).", "PBE0 single points without and with spin–orbit coupling, in the DFT code, 2 runs (4 to 10 atoms): 14 to 43 s each on 4 vCPUs (AMD EPYC).", "CCSD(T) in a triple-zeta basis, and MP2 in a quadruple-zeta one, in the DFT code, 2 runs (4 to 10 atoms): 57 to 66 s each on 8 vCPUs (AMD EPYC).", "PBE0-D3(BJ) single points of the two unrelaxed fragments, in the DFT code (4 atoms): 10 s on 4 vCPUs (AMD EPYC)."]}